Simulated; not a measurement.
{"film": "amorphous Ga–Zn oxide (Ga:Zn = 1:2)", "defect": "one added H", "method": "Plane-wave PAW DFT in VASP 6.6.1, with the potentials In_d, Ga_d_GW, Zn, O and H, at 450 eV, in a periodic amorphous cell of about 72 metal atoms, made self-consistent at the one k-point (¼, ¼, ¼). Each run begins with a rough one in PBEsol, which in a charged cell gives a BRMIX warning, as it starts from neutral atoms. Every run is a single point at a structure that r²SCAN relaxed in our DFT code, in a cell that a learned potential had quenched. A defect's structure is a minimum from a search about one site. It needn't be the lowest there, nor its charge the stable one. The cell has one defect for about 100 O, and a uniform background cancels any charge. Its O are matched to the perfect film's by the least movement, which also names any vacant site, and a distance from the defect is from the nearest of that site and its H. r²SCAN and LAK are meta-GGAs, and HSE06 is a screened hybrid. A quadrupole coupling, as NMR sees it, is C_Q = eQV_zz/h, where V_zz is the largest principal value in size of the electric field gradient at the nucleus, with the atoms at rest and no spin. η is that tensor's asymmetry, from 0 to 1, and near 1 the sign of C_Q means little. Q is 2.85783 for ²H, −25.58 for ¹⁷O, 772 for ¹¹⁵In, 107 for ⁷¹Ga and 122 for ⁶⁷Zn, in mb (Pyykkö, Mol. Phys. 116, 1328, 2018), the last good to 8%. The cores are frozen, so their polarisation is left out. The atoms described are any H, any hydroxyl's O, the nearest metal to any H on metal and, where electrons are trapped, the nearby metal or pair of metals whose spheres gain most s electrons in r²SCAN. Beside an H, those must also match the metals that hold the electrons in our DFT code. If that leaves no O or no metal, the most changed one is added, which is that within 4 Å whose 1s level the defect moves most, up or down. In, Ga and Zn count as bonded to O within 2.65, 2.35 and 2.5 Å, and to H within 2.45, 2.2 and 2.25, and H to O within 1.3.", "film's_making": "The film is modelled by 7 cubic, periodic and stoichiometric cells of 156 atoms, with no surface and no hydrogen of their own. A learned potential cooled each from a melt, at 30 K/ps from 1,900 to 700 K, at no pressure. Most compositions were cooled more slowly, but those like this one then tend to crystallise. 1 more of this film's cells was dropped for beginning to crystallise. r²SCAN relaxed the cells to zero pressure, though a cube keeps a shear stress of about 1 GPa, and aged them: it put a vacancy (neutral, and +2) or a proton at each O, or a hydride beside each metal atom, relaxed, undid that and relaxed again, and kept any form that was over 0.04 eV lower with no O–O or metal–metal bond. A wider search can still find lower ones. A sputtered or ALD film isn't made so, and its structure may differ.", "known_errors": "Against PySCF's r²SCAN with all electrons in 11 small molecules, the gradients at In, Ga and Zn were on average 10 to 12% too small with the usual potentials, and 2 to 4% with semicore ones, which free the next s and p shells. With either they were about 4% too small at O, and 3% too large at H. In four cells of amorphous InGaZnO₄, semicore potentials raised In's by 10%, Ga's by 9% and Zn's by 4%. No value here is corrected for that. In five defects' cells with the usual potentials, a cutoff of 600 eV or four k-points moved an element's in r²SCAN by under 1% on average. No larger cell was tried, and no second code has repeated a film.", "lab_check": "Against seven measured couplings of Zn, Ga and O in crystalline oxides and hydroxides, r²SCAN's median miss was 20%, which misses our bar of 15%, LAK's 20% and HSE06's 18%. r²SCAN's were 20 to 26% too small at three Ga, 43% at the one Zn, and up to 17% too large at three O. With semicore potentials, which we tried afterwards, its median miss was 18%. We found none at In or H, or in a film.", "series": "Quadrupole couplings: added H atoms in amorphous Ga–Zn oxide (Ga:Zn = 1:2)", "cell": {"name": "cell 7, site 140", "atoms_with_no_defect": "Ga24 Zn48 O84", "side_Å": 12.62, "film's_density_g/cm³": 5.14}, "charge": "−1", "hydrogen_is": "a hydroxyl", "atoms_within_4_Å_of_the_defect_or_described_below,_by_their_numbers_in_this_cell,_xyz_in_Å": "H 156: 0.00 0.00 0.00; O 113: 0.08 0.65 -0.75; O 131: 0.04 -0.40 1.68; Ga 9: 1.23 2.02 -0.33; O 106: -0.44 -2.25 -0.86; Ga 1: -0.52 0.20 -2.47; Zn 50: -1.30 -1.74 1.76; Ga 0: -0.11 1.25 2.51; O 82: 0.94 2.38 1.44; O 138: -2.22 -0.36 -2.30; O 126: 0.82 -0.90 -3.03; Zn 57: -2.30 -2.00 -1.27; Zn 38: 1.48 -0.95 2.90; O 140: 3.06 1.61 -0.28; Zn 65: 0.96 -2.59 -2.15; O 125: -2.83 -2.20 0.63; Zn 34: -2.98 1.80 1.36; Zn 42: -3.67 -0.42 0.78; Zn 25: 3.75 -0.08 0.52; O 105: 0.99 3.40 -1.44; Ga 20: -0.07 -3.91 -0.09; O 83: -1.66 2.12 2.86; O 116: -0.25 1.61 -3.61", "about_this_form": ["In r²SCAN this form's highest filled level lies over the conduction edge or within 0.3 eV of it, so in a larger cell the band may take its electrons.", "Its H is bonded as at charge +1, and metals nearby trap the two further electrons. Except in Ga-rich films with no In, such forms nearly always lie over their site's form at +1 in HSE06, even with the Fermi level at the conduction edge.", "The film doesn't go back once this defect is undone, so its changes include a lasting rearrangement."], "nuclei": [{"nucleus": "²H of atom 156", "is": "a hydroxyl's H", "neighbours_(and_how_many_O_each_metal_has)": "nearest O at 0.996 and 1.73 Å; its O has Ga at 1.84 Å (4 O), Ga at 1.88 Å (4 O)", "C_Q_MHz": {"r²SCAN": 0.205, "LAK": 0.204, "HSE06": 0.206}, "η": {"r²SCAN": 0.1, "LAK": 0.1, "HSE06": 0.1}}, {"nucleus": "¹⁷O of atom 113", "is": "a hydroxyl's O", "neighbours_(and_how_many_O_each_metal_has)": "Ga at 1.84 Å (4 O), Ga at 1.88 Å (4 O); H at 0.996 Å", "from_the_defect_Å": 1.0, "in_the_perfect_film": "Ga at 1.84 Å (4 O), Ga at 1.86 Å (4 O), Ga at 1.92 Å (4 O)", "moved_from_there_Å": 0.75, "in_the_perfect_film_in_r²SCAN": {"C_Q_MHz": 5.73, "η": 0.48}, "C_Q_MHz": {"r²SCAN": 7.01, "LAK": 6.67, "HSE06": 7.21}, "η": {"r²SCAN": 0.52, "LAK": 0.62, "HSE06": 0.49}}, {"nucleus": "⁶⁷Zn of atom 42", "is": "a metal with a share of the trapped electrons", "neighbours": "O at 1.98, 2.12 and 2.34 Å; nearest metal Zn at 2.40 Å", "from_the_defect_Å": 3.78, "in_the_perfect_film": "O at 1.84, 1.96, 1.97 and 2.14 Å; nearest metal Zn at 2.92 Å", "moved_from_there_Å": 0.45, "s_electrons_gained_in_r²SCAN": 0.14, "in_the_perfect_film_in_r²SCAN": {"C_Q_MHz": 26.4, "η": 0.98}, "C_Q_MHz": {"r²SCAN": -30.1, "LAK": -30.9, "HSE06": -31.7}, "η": {"r²SCAN": 0.67, "LAK": 0.67, "HSE06": 0.65}}, {"nucleus": "⁶⁷Zn of atom 34", "is": "a metal with a share of the trapped electrons", "neighbours": "O at 2.02, 2.07 and 2.17 Å; nearest metal Zn at 2.40 Å", "from_the_defect_Å": 3.74, "in_the_perfect_film": "O at 1.89, 1.95, 1.99 and 2.12 Å; nearest metal Ga at 2.71 Å", "moved_from_there_Å": 0.54, "s_electrons_gained_in_r²SCAN": 0.08, "in_the_perfect_film_in_r²SCAN": {"C_Q_MHz": 21.1, "η": 0.61}, "C_Q_MHz": {"r²SCAN": 16.8, "LAK": 17.3, "HSE06": 17.6}, "η": {"r²SCAN": 0.89, "LAK": 0.91, "HSE06": 0.97}}], "other_atoms_within_4_Å": {"columns": "the atom (and its neighbours), its distance from the defect in Å, C_Q in MHz in the perfect film in r²SCAN, the same here in r²SCAN, LAK and HSE06, and η here in r²SCAN", "rows": ["O 131 (GaZn2) 1.72 4.88 -2.76 -2.62 -2.89 0.90", "Ga 9 (4 O) 2.39 8.9 -12.5 -12.6 -13.3 0.70", "O 106 (GaZn2, was Zn4) 2.45 1.28 2.27 2.01 2.39 0.64", "Ga 1 (4 O) 2.53 10.9 -19.0 -19.0 -19.9 0.45", "Zn 50 (4 O) 2.80 -23.9 -22.0 -22.4 -22.8 0.86", "Ga 0 (4 O) 2.80 -17.7 -19.0 -19.0 -20.1 0.07", "O 82 (Ga2Zn2, was GaZn2) 2.94 2.39 -3.49 -3.29 -3.67 0.97", "O 138 (GaZn2) 3.22 5.69 4.76 4.32 4.96 0.47", "O 126 (Ga2Zn) 3.27 5.07 4.55 4.07 4.79 0.72", "Zn 57 (4 O) 3.30 18.5 23.2 23.6 23.5 0.07", "Zn 38 (5 O, was 4 O) 3.40 25.9 -20.8 -21.1 -21.3 0.87", "O 140 (GaZn3, was GaZn2) 3.47 5.05 -2.00 -1.84 -2.15 0.28", "Zn 65 (4 O) 3.50 41.0 37.8 38.6 38.1 0.31", "O 125 (Zn4, was GaZn2) 3.64 4.54 2.93 2.77 2.96 0.61", "Zn 25 (4 O) 3.78 -19.3 17.9 18.3 18.2 0.59", "O 105 (GaZn2) 3.83 5.27 5.49 5.02 5.68 0.11", "Ga 20 (4 O) 3.91 23.2 11.0 11.1 11.7 0.78", "O 83 (GaZn2, was GaZn3) 3.93 -3.54 4.53 4.17 4.72 0.31", "O 116 (Ga2Zn) 3.96 5.39 5.22 4.80 5.43 0.54"]}, "run_times": ["r²SCAN ground state, with core levels and field gradients, in VASP, 2 runs (156 to 157 atoms): 470 to 616 s each on 16 vCPUs (AMD EPYC).", "LAK ground state, with core levels and field gradients, in VASP (157 atoms): 511 s on 16 vCPUs (AMD EPYC).", "HSE06 ground state, with core levels and field gradients, in VASP (157 atoms): 2,327 s on 16 vCPUs (AMD EPYC)."]}